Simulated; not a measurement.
{"formula": "YbOs2", "space_group": "P6_3/mmc", "property": "magnetic ground state among collinear orders", "method": {"name": "r²SCAN", "program": "dft", "known_error": "On compounds of Ce, Yb and the actinides in our tests, it told rightly whether a magnet has a net moment or is an antiferromagnet in 29 of 41, and gave moments to 30 of 43 that have no magnetic order."}, "notes": ["The moments are spins alone, and a site's is that within a sphere whose radius is about 0.4 of its atom's shortest bond.", "The values with spin–orbit coupling rest on a further run, with no atom moved and the spins started along c. All the others leave it out.", "r²SCAN binds trivalent Yb too weakly, by about 0.6 eV for each Yb atom beyond its usual error, and divalent YbCl₂ by 0.4, in our tests against measurement. It also puts Yb's filled 4f levels too high, which narrows the gap of a compound of divalent Yb or closes it."], "caution": "Some of these results are doubtful; see the notes after them.", "values": {"magnetic_order": "antiferromagnetic", "kind_of_order_is_decided_in_this_method": false, "net_moment_μB_per_formula_unit": 0.0, "site_moments_μB": {"Yb": [0.37, -0.37]}, "with_spin_orbit": {"sizes_of_spin_moments_μB": {"Yb": 0.07}}, "without_it_on_the_same_k_points": {"sizes_of_spin_moments_μB": {"Yb": 0.38}}, "list_of_orders": [{"order": "the ground state's order (spins opposed in none of the Yb–Yb pairs at 3.21 Å and 2/3 at 3.25 Å)", "energy_meV_per_magnetic_atom": -0.5}, {"order": "parallel spins", "energy_meV_per_magnetic_atom": 0}, {"order": "spins opposed in none of the Yb–Yb pairs at 3.21 Å and 1/3 at 3.25 Å (0.2 μB on Yb)", "energy_meV_per_magnetic_atom": 1.5}, {"order": "no moments", "energy_meV_per_magnetic_atom": 1.5}, {"order": "spins opposed in all of the Yb–Yb pairs at 3.21 Å and 1/3 at 3.25 Å", "energy_meV_per_magnetic_atom": 3.8}]}, "structure": {"cell": {"a": 5.257, "c": 8.747}, "sites": [["Yb", "4f", "1/3", "2/3", 0.0661], ["Os", "2a", 0, 0, 0], ["Os", "6h", 0.8277, 0.6554, 0.25]], "relaxed_in": "r²SCAN", "starting_structure": "a calculated one from the Materials Project"}, "ground_state": {"method": "r²SCAN", "program": "dft", "energy_above_hull_meV_per_atom": 0}, "notes_on_the_results": {"notes": ["By their coarse meshes of k-points, the list's energies can be several meV off.", "The magnetic order is undecided, since the lowest states are too close to rank with confidence. One of them has a net moment of 0.4 μB per formula unit, and the values are for another. Spins are parallel out to 3.22 Å, and opposed in 2/3 of the Yb–Yb pairs at 3.25 Å. The spins form alternating (110) layers, 2.6 Å apart. DFT often gives a metal weak moments that the real one lacks, so this one's may not be real.", "This is the lowest state found from ten collinear starts. The list's distances and energies, per Yb, are from rougher runs with fewer k-points, on the structure relaxed from parallel spins. With the two compared states relaxed and with the full k-points, this state lies 1.0 meV per Yb below parallel spins. The list leaves out further states, from +1.5 up.", "Spin–orbit coupling takes the ground state's density of states at the Fermi level from 1.44 to 2.04 per eV per atom. So large a change may come from a sharp peak, and is then unreliable."]}}